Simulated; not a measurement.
{"formula": "MnInF5", "space_group": "C2/c", "property": "orbital make-up of the electronic states", "method": {"name": "r²SCAN+U (U = 1.7 eV on Mn), with Löwdin's projections of the states", "program": "our DFT code", "known_error": "In our tests on eleven compounds of Cr to Ni, VASP's U, which acts on other orbitals than our DFT code's, gave the d states 1 to 9 points more of the valence edge, in one made the lowest empty state another band's, and moved the d states' centre up by up to 0.4 eV and the anion's p down by up to 0.6 in the five where those were compared, while another choice of orbitals often changes a share by 10 to 60% of itself."}, "notes": ["Our DFT code projects the states on free atoms' orbitals, made orthogonal by Löwdin's method, and our own script averages over energy, so counts and shares are approximate.", "A shell's centre is the mean energy of the middle 80% of its filled states, over all its element's atoms, and its marks are the means around their 10% and 90% points. Its count includes its share of the bonds, so a formally empty shell has one too.", "What a shell has below the lowest energy that is counted, as in the 2s bands of N, O and F, is left out, so its count can be short.", "Energies are from the valence-band top, and states are counted down to −12 eV, or −17 for In 5s. A shell may have gaps between its marks, so its centre is a mean and needn't be a level. Weight in a distant band can pull a mark far out, and the centre too.", "The U lowers the filled states of the shell that it acts on and raises the empty ones, so these figures depend on its size.", "The shares of the highest filled and the lowest empty state are means over any states that are degenerate with them. Those within 0.3 eV can differ, since a flatter band nearby can outweigh that state.", "These states are calculated without spin–orbit coupling, which would split In 5p.", "The remaining notes are on the crystal's structure and ground state.", "In our tests on five chlorides and bromides, the gap in r²SCAN with a U was up to 1.5 eV too narrow. We have tested no fluoride, whose gap may be several eV too narrow.", "r²SCAN+U can choose the wrong magnetic order, or give one to a crystal that really has none."], "caution": "Some of these results are doubtful; see the notes after them.", "values": {"filled_shells": {"Mn 3d": {"electrons_per_atom": 5.1, "centre_eV": -1.8, "lower_mark_eV": -4.8, "upper_mark_eV": -0.4}, "In 5s": {"electrons_per_atom": 0.4, "centre_eV": -7.01, "lower_mark_eV": -7.4, "upper_mark_eV": -4.6}, "In 5p": {"electrons_per_atom": 0.5, "centre_eV": -5.18, "lower_mark_eV": -6.3, "upper_mark_eV": -3.4}, "F 2p": {"electrons_per_atom": 5.6, "centre_eV": -4.11, "lower_mark_eV": -6.0, "upper_mark_eV": -2.9}}, "shares_within_0.3_eV_of_the_valence_band_top_percent": {"Mn 3d": 69, "F 2p": 26, "In 5s": 1, "the rest": 4}, "shares_within_0.3_eV_of_the_conduction_band_bottom_percent": {"In 5s": 47, "F 2p": 7, "In 5p": 3, "the rest": 43}, "shares_of_the_highest_filled_state_percent": {"Mn 3d": 68, "F 2p": 28, "the rest": 3}, "shares_of_the_lowest_empty_state_percent": {"In 5s": 47, "F 2p": 5, "the rest": 48}}, "structure": {"cell": {"a": 8.978, "b": 6.526, "c": 7.869, "beta": 116.07}, "sites": [["Mn", "4e", 0, 0.472, 0.25], ["In", "4a", 0, 0, 0], ["F", "4e", 0, 0.1211, 0.25], ["F", "8f", 0.0262, 0.3068, 0.9563], ["F", "8f", 0.2498, 0.4532, 0.3602]], "relaxed_in": "r²SCAN+U (U = 1.7 eV on Mn)", "starting_structure": "a calculated one from the Alexandria database"}, "ground_state": {"method": "r²SCAN+U", "program": "our DFT code", "energy_above_hull_meV_per_atom": 39, "magnetic_order": "antiferromagnetic"}, "notes_on_the_results": {"notes": ["The rest of the states lies in shells that aren't named, such as most elements' outer s, or in no orbital, as between the atoms. At the conduction-band bottom it is so large that the named shells are a poor description. Most metals' empty p shells aren't projected on, so their neighbours' counts and shares take in part of that weight."]}, "run_times": {"this_property": ["Our DFT code, r²SCAN+U single point with density of states (14 atoms, 6×6×6 k-mesh, 12×12×12 k-mesh for the density of states, spin-polarised): 2.4 min on 16 vCPUs (AMD EPYC)."]}}